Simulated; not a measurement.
{"formula": "Co2Sn3Te3", "space_group": "R-3", "property": "surface energy and band edges", "of": {"face": "(1 0 -1 1)", "terminations": ["Sn2Te2, with SnTe2 at 1.47 Å beneath it as cut", "SnTe2, with Sn at 0.18 Å beneath it as cut"]}, "method": {"name": "r²SCAN on a slab", "program": "dft"}, "notes": ["The slab's two sides differ, so its energy and stress are their means, and any pair of numbers is in the order of the terminations.", "The slab is bare and stoichiometric. A learned potential (PET-OMat) chose its cut.", "The values leave out spin–orbit coupling."], "caution": "Some of these results are doubtful; see the notes after them.", "values": {"mean_surface_energy_J_per_m2": null, "ionisation_energy_eV": null, "electron_affinity_eV": null}, "structure": {"cell": {"a": 12.929, "c": 15.806}, "sites": [["Co", "6c", 0, 0, 0.2478], ["Co", "18f", 0.0007, 0.4986, 0.7538], ["Sn", "18f", 0.0047, 0.1635, 0.661], ["Sn", "18f", 0.0508, 0.2687, 0.9483], ["Te", "18f", 0.0115, 0.8376, 0.8341], ["Te", "18f", 0.0558, 0.4505, 0.1049]], "relaxed_in": "r²SCAN", "starting_structure": "a calculated one from the Materials Project", "slab": {"atoms": 96, "thickness_A": 27.4, "surface_cell": {"a": 9.14, "b": 9.14, "gamma": 90.1}}}, "ground_state": {"method": "r²SCAN", "program": "dft", "energy_above_hull_meV_per_atom": 0, "magnetic_order": "none"}, "notes_on_the_results": {"notes": ["As cut, the slab has an electric field inside, from a polar cut or from charge that passes between its sides, and it wasn't relaxed. Another termination of this face needn't have one. Such a field tilts a slab's levels, and makes its energy depend on its thickness. So its figures are unreliable, and none is given as a value.", "The cut breaks 4.8 Sn–Te (2.93 to 3.12 Å), 2.4 Co–Sn (2.51 to 2.54 Å) and 2.4 Co–Te (2.53 to 2.56 Å) bonds per nm², besides 2.4 Sn–Te (3.37 to 3.39 Å) contacts, for the two new faces together.", "The remaining notes are on the crystal's structure and ground state.", "Without spin–orbit coupling, a narrow gap in r²SCAN of a compound of Sb, Te, Hg or Tl can be too wide as well as too narrow."], "on_the_method": {"known_error": "None applies, since it gives no value."}}, "run_times": {"this_property": ["The learned potential PET-OMat, first guess at the structure, which DFT may not use (32 atoms): 12 s on 4 vCPUs (AMD EPYC).", "The learned potential PET-OMat, screening and relaxations of candidate slabs, 3 runs (at most 128 atoms): from 2.4 min (1 face) to 9.0 min (15 faces) on 16 vCPUs, summing to 14 min.", "r²SCAN single point, 32 runs: from 17 s (32 atoms, 4×4×4 k-mesh) to 20 min (192 atoms, 6 k-points, cell with vacuum) on 16 vCPUs, summing to 2.5 h.", "r²SCAN single point, 2 runs (192 atoms, 15 k-points, cell with vacuum): 19 to 20 min each on 32 vCPUs (Intel Xeon).", "r²SCAN relaxation in a fixed cell, 14 runs (cell with vacuum): from 94 s (64 atoms, 9 k-points, 6 steps) to 11 min (96 atoms, 12 k-points, 8 steps) on 16 vCPUs, summing to 63 min.", "r²SCAN relaxation in a fixed cell (192 atoms, 6 k-points, cell with vacuum, 5 steps): 7.8 min on 32 vCPUs (AMD EPYC).", "r²SCAN single point with band energies, 4 runs: from 11 s (32 atoms, 3×3×3 k-mesh, bands at 1 k-point) to 12 min (96 atoms, 30 k-points, bands at 14 k-points, cell with vacuum) on 16 vCPUs (AMD EPYC), summing to 19 min.", "r²SCAN single point with band energies (192 atoms, 15 k-points, bands at 10 k-points, cell with vacuum): 22 min on 32 vCPUs (Intel Xeon).", "HSE06 single point with band energies (32 atoms, 2×2×2 k-mesh, bands at 5 k-points): 42 s on 32 vCPUs (AMD EPYC).", "HSE06 single point (32 atoms, 2×2×2 k-mesh): 5.3 min on 16 vCPUs (Intel Xeon).", "HSE06 single point, 4 runs (64 atoms, cell with vacuum): from 13 min to 17 min (both of those: 6 k-points) on 16 vCPUs, summing to 60 min.", "Together these used 120 vCPU-hours.", "These runs were for 7 cuts of its faces together."]}}